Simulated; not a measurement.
{"formula": "BiCoSe", "space_group": "P2_13", "property": "point defect", "of": {"defect": "As on Se's site"}, "method": {"name": "HSE06 supercell at one k-point, with the atoms held where r²SCAN left them after a search in PBEsol, and corrected for its size", "program": "VASP 6.6.1, with our DFT code for the band gap and the permittivities, and pydefect 0.10.1 for the correction"}, "notes": ["Charges from +1 to −1 were calculated, in a supercell of 48 atoms whose images lie 10.6 Å apart. There, at one mean-value k-point, away from Γ, VASP relaxed eight defect structures with PBEsol, and then, with r²SCAN, the best at each charge that the defect held. A relaxation stops, often at its first step in the second functional, once it is predicted to gain under 4 meV more in the first or 8 meV in the second, and that gain is counted. One that runs out of steps may have up to 50 meV left. The size correction (after Kumagai and Oba) uses a static permittivity of 35, from our DFT code's perturbation theory with r²SCAN. That functional gives this crystal a direct gap of only 0.54 eV, so the permittivity is a rough one, from a coarse k-mesh that avoids the points of high symmetry.", "HSE06 may make the gap of a non-magnetic compound of Co far too wide, as it does pyrite's by over 1 eV, so levels may lie nearer one edge or both than is given.", "The remaining notes are on the crystal's structure and ground state.", "Without spin–orbit coupling, the gap in r²SCAN of a compound of Pb, Bi or Po can be far wider than the real one, as it is in PbTe and Bi₂Te₃.", "With spin–orbit coupling a gap in r²SCAN is usually too narrow, so it needn't be nearer the real one than the gap without.", "r²SCAN puts the magnetic metals Cr, Fe and Co too low in energy beside many of their compounds, so this crystal's energy above the hull may be too high."], "caution": "Some of these results are doubtful; see the notes after them.", "structure": {"cell": {"a": 6.133}, "sites": [["Bi", "4a", 0.3658, 0.3658, 0.3658], ["Co", "4a", 0.0172, 0.0172, 0.0172], ["Se", "4a", 0.6257, 0.6257, 0.6257]], "relaxed_in": "r²SCAN", "starting_structure": "a calculated one from the Alexandria database"}, "values": {"host_band_gap_eV": 0.82, "stable_charges": null, "transition_levels": null}, "ground_state": {"method": "r²SCAN", "program": "our DFT code", "energy_above_hull_meV_per_atom": 115, "magnetic_order": "none"}, "notes_on_the_results": {"notes": ["VASP then ran HSE06 on two of the defect's structures and on the perfect cell, with the atoms held. Those are the states that were stable in r²SCAN or might become so, and the hybrid hasn't tested any other charge. The valence-band top is the perfect cell's highest level, moved by r²SCAN's step from its k-point to the true top, and the gap of 0.8 eV is HSE06's by our DFT code. These values leave out spin–orbit coupling, which narrows the ground state's gap by 0.11 eV.", "The defect seems to be neutral at every Fermi level, with no level found in the gap. No positive state was found to be stable in the gap. No negative state was found to be stable in the gap.", "Counting from the valence-band top, the study from r²SCAN's energies, in the same gap, has (0/−1) shallow, under 0.01 eV from the valence-band top by a hydrogen-like model.", "At a charge of 0, with one unpaired electron, it has 3 Co at 2.41 to 2.45 Å and 1 Bi at 2.76 Å, where Se had 3 Co at 2.45 Å and 1 Bi at 2.76 Å.", "At a charge of 0 the host's own atoms have taken moments in the hybrid, which the runs without spin lack. That can make it far too stable, so these levels and energies can't be trusted.", "In our runs such a defect very seldom keeps an odd electron at every Fermi level, so another stable charge and its level may well have been missed. Only the nearest neighbours are listed, so longer bonds may be left out.", "The remaining notes are on the crystal's structure and ground state.", "Learned potentials relaxed some other structures of this formula and put them higher, and DFT didn't calculate them, so one may still be lower."], "on_the_method": {"known_error": "Only two deep acceptors' levels were checked, which were 0.06 and 0.13 eV deeper than measured."}}, "run_times": {"this_property": ["Our DFT code, HSE06 single point with band energies (12 atoms, 54 k-points, bands at 3 k-points): 2.3 min on 16 vCPUs (Intel Xeon).", "Our DFT code, HSE06 single point (12 atoms, 54 k-points): 58 s on 16 vCPUs (Intel Xeon).", "Our DFT code, r²SCAN single point with band energies (12 atoms, 5×5×5 k-mesh, bands at 4 k-points): 24 s on 4 vCPUs (Intel Xeon).", "Our DFT code, r²SCAN DFPT permittivity and Born charges with their ground state (12 atoms, 32 k-points): 28 min on 4 vCPUs (Intel Xeon).", "Our DFT code, r²SCAN DFPT Γ-point phonons with their ground state (12 atoms, 32 k-points): 23 min on 16 vCPUs (Intel Xeon).", "pydefect, finite-size charge corrections, 8 runs: 2 to 3 s each on 4 vCPUs (AMD EPYC), summing to 20 s.", "Its runs, timed or not, include those on the perfect crystal, and the semilocal search for the defect's structures."]}}